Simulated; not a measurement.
{"formula": "PuCl3", "space_group": "P6_3/m", "property": "electronic permittivity and Born charges", "method": {"name": "HSE06 perturbation theory, with the ions held, on the structure from r²SCAN, in its magnetic order and averaged over that order's domains", "program": "dft", "known_error": "In our tests of HSE06 on 15 magnetic insulators, beside four in which it gave no value or didn't finish, the electronic permittivity was typically 6% from the measured one, and no crystal's mean error was much over 10%, except in two compounds of Eu, whose values were 20 and 51% too high."}, "notes": ["The indices and the reflectance, at normal incidence, hold well below the gap and above the vibrations, and the polarisability is by Clausius and Mossotti's relation. A single permittivity is a mean over directions, and the single index and the reflectance follow from the mean electronic permittivity. The principal indices are listed lowest first, and the birefringence is their spread.", "Tensors have x along a and y in the plane of a and b, and a Born tensor is that of the atom at its site's listed position, with a row for each direction of the field.", "The structure's stability wasn't tested in HSE06.", "The values leave out spin–orbit coupling.", "The remaining notes are on the crystal's structure and ground state.", "A partly filled 5f shell has several states in r²SCAN, and a calculation can end in one that is up to 0.1 eV per atom above the lowest, with another gap and another ranking of the magnetic orders.", "r²SCAN puts the filled 5f levels of plutonium too high and the empty ones too low, so the real gap may be much wider than r²SCAN's, as it was by 1.5 to 2 eV in our tests of three dioxides.", "With spin–orbit coupling a gap in r²SCAN is usually too narrow, so it needn't be nearer the real one than the gap without.", "r²SCAN can choose the wrong magnetic order, or give one to a crystal that really has none."], "caution": "Some of these results are doubtful; see the notes after them.", "structure": {"cell": {"a": 7.412, "c": 4.284}, "sites": [["Pu", "2c", "1/3", "2/3", 0.25], ["Cl", "6h", 0.3895, 0.0853, 0.25]], "relaxed_in": "r²SCAN", "starting_structure": "a measured one from the Crystallography Open Database"}, "values": {"electronic_permittivity": 3.75, "refractive_index": 1.94, "principal_refractive_indices": [1.904, 1.904, 2.0], "birefringence": 0.097, "reflectance_below_the_gap": 0.102, "electronic_polarisability_Å3_per_formula_unit": 11.6, "electronic_permittivity_tensor": [[3.62, 0, 0], [0, 3.62, 0], [0, 0, 4.0]], "born_charges_e": [{"site": "Pu", "mean": 3.97, "tensor": [[3.7, -0.02, 0], [0.02, 3.7, 0], [0, 0, 4.51]]}, {"site": "Cl", "mean": -1.32, "tensor": [[-0.65, 0, 0], [-0.02, -1.81, 0], [0, 0, -1.5]]}]}, "ground_state": {"method": "r²SCAN", "program": "dft", "energy_above_hull_meV_per_atom": 0, "magnetic_order": "ferromagnetic", "kind_of_order_is_decided_in_this_method": false}, "notes_on_the_results": {"notes": ["Where the gap without exact exchange is narrow or closed, as it is here, HSE06's electronic permittivity can be far off.", "The remaining notes are on the crystal's structure and ground state.", "The ground state's moments on plutonium are the spins alone, without the orbital moments that spin–orbit coupling brings. The real moments on plutonium, and their order, may be quite different, or they may vanish.", "A distortion to a lower symmetry strains the crystal by up to 0.7% and shifts atoms by up to 0.04 Å, which is averaged out in the structure that is given."]}, "run_times": {"this_property": ["HSE06 single point (8 atoms, 45 k-points, spin-polarised): 2.4 min on 16 vCPUs (Intel Xeon).", "HSE06 DFPT permittivity and Born charges with their ground state, with its SCF unconverged (8 atoms, 45 k-points, spin-polarised): 21 s on 32 vCPUs (Intel Xeon).", "HSE06 DFPT permittivity and Born charges with their ground state (8 atoms, 45 k-points, spin-polarised): 15 min on 32 vCPUs (Intel Xeon).", "Together these used 9.0 vCPU-hours."]}}